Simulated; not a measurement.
{"formula": "LaOs2Si2", "space_group": "I4/mmm", "property": "surface energy and work function", "of": {"face": "(0 0 1)", "termination": "half a plane of La, with Si at 1.39 Å beneath it as cut"}, "method": {"name": "r²SCAN on a slab", "program": "dft", "known_error": "In our r²SCAN tests, work functions were 0.2 eV too low on average and up to 0.7 (37 faces of 16 crystals), and five elements' mean surface energies within 21% of measurement; compounds' are untested."}, "notes": ["The surface stress is rough: in our test on one face of a metal, it went from 0.8 to 1.9 N/m with the mesh and the thickness.", "The cut leaves half of one plane on each side, and a face that ends in a whole plane can have very different values.", "The cut breaks 22.3 La–Os (3.28 Å) and 22.3 La–Si (3.30 Å) bonds per nm², for the two new faces together.", "The slab is bare and stoichiometric. A learned potential (PET-OMat) chose its cut and starting positions, from which r²SCAN relaxed it. A reconstruction may have been missed, and no other thickness was tried.", "The values leave out spin–orbit coupling."], "structure": {"cell": {"a": 4.234, "c": 10.019}, "sites": [["La", "2a", 0, 0, 0], ["Os", "4d", 0, 0.5, 0.25], ["Si", "4e", 0, 0, 0.3612]], "relaxed_in": "r²SCAN", "starting_structure": "a calculated one from the Materials Project", "slab": {"atoms": 30, "thickness_A": 15.0, "surface_cell": {"a": 5.99, "b": 5.99, "gamma": 90.0}}}, "values": {"surface_energy_J_per_m2": 1.41, "work_function_eV": 2.04, "tensile_surface_stress_averaged_over_directions_N_per_m": 0.4, "outer_atoms_move_out_from_slab_middle_A": {"La": -0.36}}, "ground_state": {"method": "r²SCAN", "program": "dft", "energy_above_hull_meV_per_atom": 0, "magnetic_order": "none"}, "notes_on_the_results": {"notes": ["Another cut of this face gives 1.51 J/m², as the mean of its two sides."]}, "run_times": {"this_property": ["The learned potential PET-OMat, first guess at the structure, which DFT may not use (5 atoms): 11 s on 4 vCPUs (Intel Xeon).", "The learned potential PET-OMat, screening and relaxations of candidate slabs, 3 runs (at most 112 atoms): from 36 s (1 face) to 2.3 min (12 faces) on 16 vCPUs (AMD EPYC), summing to 3.5 min.", "r²SCAN relaxation in a fixed cell, 5 runs (cell with vacuum): from 11 s (15 atoms, 81 k-points, 5 steps) to 66 s (40 atoms, 35 k-points, 5 steps) on 16 vCPUs (AMD EPYC), summing to 3.1 min.", "r²SCAN single point, 4 runs: from 16 s (5 atoms, 13×13×13 k-mesh) to 65 s (5 atoms, 2,275 k-points) on 4 vCPUs (AMD EPYC), summing to 2.8 min.", "r²SCAN single point, 6 runs: from 19 s (10 atoms, 1,300 k-points) to 62 s (30 atoms, 91 k-points, cell with vacuum) on 16 vCPUs (AMD EPYC), summing to 4.0 min.", "Together these used 3.0 vCPU-hours.", "These runs were for 5 cuts of its faces together."]}}